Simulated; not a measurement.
{"formula": "BiTeI", "space_group": "P2_1/m", "property": "doping limits", "method": {"name": "r²SCAN+rVV10 supercells of the charged native defects, at one k-point, corrected for their size, and set against HSE06's band edges", "program": "VASP 6.6.1, with our DFT code for the band edges and the permittivity, and pydefect 0.10.1 for the correction", "known_error": "Where two crystals' limits differed by 0.75 eV or more, the one with the lower value had reached the higher measured carrier density in 26 of 26 p-type pairs, mostly against three oxides, and 36 of 47 n-type ones, and in wide gaps the limits can be too hopeful by 0.7 eV or more."}, "notes": ["The limits are from vacancies of Bi, Te and I; interstitial Bi, Te and I; the antisites I on Te, I on Bi, Te on Bi, Bi on I, Te on I and Bi on Te. Net charges are in brackets, with any spin. With its electrons paired, each is taken at its usual charges, or, if it has none, at growing charges of both signs, up to one that is too great for it, and beyond 4 only as far as its ions' full charges lead. Unpaired electrons are tried where one of those states has a level for them. A listed state needn't be the defect's stable one anywhere in the gap, and at a high charge may include carriers that the host traps beside it. The supercell has 48 atoms, and its images lie 13.5 Å apart. There, at one mean-value k-point, away from Γ, VASP relaxed 49 defect structures with PBEsol, and then, with r²SCAN+rVV10, each defect's best at each charge that it held. A relaxation stops, often at its first step in the second functional, once it is predicted to gain under 4 meV more in the first or 8 meV in the second, and that gain is counted. One that runs out of steps may have up to 50 meV left. The size correction (after Kumagai and Oba) uses a static permittivity of 8 to 36 by axis.", "A limit is the Fermi level at which the first of these native defects costs nothing, and says nothing of whether a dopant dissolves or is shallow. The growth may be as rich in I as the element is at 0 K, and isn't limited by the hot gas.", "The remaining notes are on the crystal's structure and ground state.", "Without spin–orbit coupling, the gap in r²SCAN+rVV10 of a compound of Pb, Bi or Po can be far wider than the real one, as it is in PbTe and Bi₂Te₃.", "With spin–orbit coupling a gap in r²SCAN+rVV10 is usually too narrow, so it needn't be nearer the real one than the gap without."], "structure": {"cell": {"a": 6.97, "b": 4.36, "c": 7.677, "beta": 90.81}, "sites": [["Bi", "2e", 0.0129, 0.25, 0.2288], ["Te", "2e", 0.7359, 0.25, 0.9208], ["I", "2e", 0.273, 0.25, 0.5887]], "relaxed_in": "r²SCAN+rVV10", "starting_structure": "a calculated one from the Alexandria database"}, "values": {"host_band_gap_eV": 1.73, "p_type_limit_above_valence_band_eV": null, "n_type_limit_below_conduction_band_eV": 0.37, "growth_for_these_limits": "the best for each doping"}, "ground_state": {"method": "r²SCAN+rVV10", "program": "our DFT code", "energy_above_hull_meV_per_atom": 10, "magnetic_order": "none"}, "notes_on_the_results": {"notes": ["Aligned by the mean electrostatic potential, HSE06's valence-band top lies 0.19 eV below r²SCAN+rVV10's, and its conduction-band bottom 0.07 eV above r²SCAN+rVV10's, whose gap is 1.46 eV with the supercell's settings. These values leave out spin–orbit coupling, which narrows the ground state's gap by 1.02 eV. The chemical potentials are bounded by the crystal's competing phases, calculated in our DFT code with r²SCAN+rVV10 at 0 K. Any lower form of its own formula is ignored.", "p-type limit: not settled, since the whole cell rearranged around interstitial Bi (5+), which might pin first. The structures that did settle put it at 0.40 eV or more, counted from the valence-band top into the gap. With the Fermi level at that value, I on Te (+) costs nothing. This is with chemical potentials, counted from the elements at 0 K, of −0.67 eV for Bi, 0.00 eV for Te and −0.53 eV for I, in equilibrium with elemental Te and solid Bi₂Te₃ from the Materials Project.", "In that growth, with the Fermi level at the valence-band top, the formation energies, in the order in which the donors would pin it, are −0.40 eV for I on Te (+), −0.75 eV for interstitial Bi (3+), −0.16 eV for Te on Bi (+), 0.54 eV for Bi on I (4+), 0.23 eV for the I vacancy (+), 0.52 eV for interstitial Bi (2+, spin 1/2), 0.92 eV for Bi on I (3+, spin 1/2), 0.61 eV for the Te vacancy (2+), 1.35 eV for Bi on I (2+, spin 1), 1.19 eV for the Te vacancy (+, spin 1/2), 1.67 eV for interstitial I (+) and 1.89 eV for Bi on I (+, spin 1/2). For I on Bi (2+) there is only a rough estimate from PBEsol, by which it would pin the Fermi level later. I on Te (+) has 3 Bi at 3.20 Å, where Te had 3 Bi at 3.03 Å.", "n-type limit: 0.37 eV, counted from the conduction-band bottom into the gap. With the Fermi level there, Te on I (−) costs nothing. This is in the growth that favours n-type doping most, with chemical potentials, counted from the elements at 0 K, of 0.00 eV for Bi, −0.52 eV for Te and −0.68 eV for I, in equilibrium with elemental Bi and solid Bi₃TeI₇ from Alexandria. The limit depends on how stable solid Bi₃TeI₇ really is, for which only a predicted structure was used.", "In that growth, with the Fermi level at the conduction-band bottom, the formation energies, in the order in which the acceptors would pin it, are −0.37 eV for Te on I (−), −0.30 eV for Bi on Te (−), −0.40 eV for Bi on I (2−), −0.21 eV for the Bi vacancy (3−), 0.10 eV for the Te vacancy (2−), 0.57 eV for the Bi vacancy (2−, spin 1/2), 1.37 eV for I on Bi (4−), 0.45 eV for Bi on I (−, spin 1/2), 1.00 eV for I on Bi (2−), 1.81 eV for I on Bi (3−, spin 1/2), 0.64 eV for the I vacancy (−), 0.74 eV for the Te vacancy (−, spin 1/2), 1.92 eV for interstitial Te (2−), 1.90 eV for interstitial I (−), 2.22 eV for I on Bi (−, spin 1/2) and 2.48 eV for interstitial Te (−, spin 1/2). Where a defect costs more at a greater charge, by these energies it never takes that charge with the Fermi level in the gap. Te on I (−) has 3 Bi at 3.09 Å, where I had 3 Bi at 3.28 Å.", "Interstitial Bi (5+), interstitial Bi (4+) and I on Bi (4+) are left out, since each doesn't hold that charge here, and takes electrons from the valence band or from distant atoms. Bi on I (4−) is left out, since it doesn't hold that charge here, and gives electrons to the conduction band or to distant atoms. Whether a defect holds a charge was tested only in PBEsol or r²SCAN, so a state that is left out might be held with the Fermi level between r²SCAN's band edge and HSE06's. A hole or an electron in a wide orbital that is made of a band's own states is taken to move with that band's edge from r²SCAN to HSE06. The formation energies above include that change, which is 0.19 eV for I on Bi (−, spin 1/2).", "The remaining notes are on the crystal's structure and ground state.", "The crystal lies 10 meV per atom above another structure of this formula, one from the Materials Project in space group P3m1."]}, "run_times": {"this_property": ["Our DFT code, r²SCAN single point, 2 runs (6 atoms): 10 s (48 k-points) and 14 s (168 k-points) on 4 vCPUs (Intel Xeon).", "Our DFT code, r²SCAN single point with band energies, 4 runs (6 atoms): from 11 s (105 k-points, bands at 4 k-points) to 26 s (48 k-points, bands at 95 k-points) on 4 vCPUs (Intel Xeon), summing to 65 s.", "Our DFT code, HSE06 single point with band energies (6 atoms, 48 k-points, bands at 5 k-points): 60 s on 16 vCPUs (AMD EPYC).", "Our DFT code, r²SCAN DFPT Γ-point phonons, permittivity and Born charges with their ground state (6 atoms, 72 k-points, 270-point k-mesh for the density and further k-points of its own for the field's response): 55 s on 16 vCPUs (AMD EPYC).", "pydefect, finite-size charge corrections, 78 runs: 2 to 5 s each on 4 vCPUs, summing to 4.4 min.", "Its runs, timed or not, include those on the perfect crystal, and any on an element, but not those behind its hull of competing phases."]}}